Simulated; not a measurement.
{"series": "Permittivity and gap: perovskite AScO₃, as a (001) film at −3% biaxial strain", "what_changes": "A", "about": "These values are gathered from the members' own records, and the series may have further members that aren't given here. A pair of members is compared in the methods that have both. The methods disagree on it if two put it in opposite orders, each by more than any stated margin, and it's otherwise too close to tell if one is within that margin. Signs are counted likewise. A percentage is null where the mean size is within the margin. Agreement between methods doesn't show that they're right.", "quantities": [{"quantity": "1000 over the static permittivity normal to the film", "methods_and_checks": ["DFT in VASP at 0 K, in small ordered cells, from structures that the learned potential PET-MAD proposed. Each functional has its own relaxations. A ferroelectric cell's permittivity is that of one frozen domain. So a dopant or strain that makes it more polar can lower it here, and yet raise it at room temperature, by bringing the Curie point nearer. No such permittivity has a check against measurements. Of the checks against measurements that bear on such cells, r²SCAN+rVV10 passed 2 and missed 1, as the members' records say."], "members": [{"member": "Gd", "r²SCAN+rVV10": 33.9, "PBEsol": 30.7, "LDA": 32.9}, {"member": "La", "r²SCAN+rVV10": 29.3, "PBEsol": 27.1, "LDA": 28.8}], "agreement": {"margin": 0.5, "all methods": {"on_each_member's_sign": {"agree": 2, "disagree": 0}, "on_each_pair's_order": {"agree": 1, "disagree": 0}}, "PBEsol against r²SCAN+rVV10": {"on_each_member's_sign": {"agree": 2, "disagree": 0}, "on_each_pair's_order": {"agree": 1, "disagree": 0}, "mean_difference": -2.7, "mean_absolute_difference_as_percent_of_the_mean_size": 8.5, "mean_absolute_difference_in_changes_between_members_as_percent_of_their_mean_size": 21.7}, "LDA against r²SCAN+rVV10": {"on_each_member's_sign": {"agree": 2, "disagree": 0}, "on_each_pair's_order": {"agree": 1, "disagree": 0}, "mean_difference": -0.75, "mean_absolute_difference_as_percent_of_the_mean_size": 2.4, "mean_absolute_difference_in_changes_between_members_as_percent_of_their_mean_size": 10.9}}}, {"quantity": "1000 over the mean static permittivity", "methods_and_checks": ["DFT in VASP at 0 K, in small ordered cells, from structures that the learned potential PET-MAD proposed. Each functional has its own relaxations. A ferroelectric cell's permittivity is that of one frozen domain. So a dopant or strain that makes it more polar can lower it here, and yet raise it at room temperature, by bringing the Curie point nearer. No such permittivity has a check against measurements. Of the checks against measurements that bear on such cells, r²SCAN+rVV10 passed 2 and missed 1, as the members' records say."], "members": [{"member": "Gd", "r²SCAN+rVV10": 40.2, "PBEsol": 36.0, "LDA": 38.7}, {"member": "La", "r²SCAN+rVV10": 36.2, "PBEsol": 33.7, "LDA": 35.5}], "agreement": {"margin": 0.5, "all methods": {"on_each_member's_sign": {"agree": 2, "disagree": 0}, "on_each_pair's_order": {"agree": 1, "disagree": 0}}, "PBEsol against r²SCAN+rVV10": {"on_each_member's_sign": {"agree": 2, "disagree": 0}, "on_each_pair's_order": {"agree": 1, "disagree": 0}, "mean_difference": -3.35, "mean_absolute_difference_as_percent_of_the_mean_size": 8.8, "mean_absolute_difference_in_changes_between_members_as_percent_of_their_mean_size": 42.5}, "LDA against r²SCAN+rVV10": {"on_each_member's_sign": {"agree": 2, "disagree": 0}, "on_each_pair's_order": {"agree": 1, "disagree": 0}, "mean_difference": -1.1, "mean_absolute_difference_as_percent_of_the_mean_size": 2.9, "mean_absolute_difference_in_changes_between_members_as_percent_of_their_mean_size": 20.0}}}, {"quantity": "the permittivity between fields of ±1 MV/cm normal to the film", "methods_and_checks": ["DFT in VASP at 0 K, in small ordered cells, from structures that the learned potential PET-MAD proposed. Each functional has its own relaxations. For such cells it has no check against measurements."], "members": [{"member": "Gd", "r²SCAN+rVV10": 29.2, "PBEsol": 32.5, "LDA": 30.3}, {"member": "La", "r²SCAN+rVV10": 34.0, "PBEsol": 37.0, "LDA": 34.8}], "agreement": {"margin": 1.0, "all methods": {"on_each_member's_sign": {"agree": 2, "disagree": 0}, "on_each_pair's_order": {"agree": 1, "disagree": 0}}, "PBEsol against r²SCAN+rVV10": {"on_each_member's_sign": {"agree": 2, "disagree": 0}, "on_each_pair's_order": {"agree": 1, "disagree": 0}, "mean_difference": 3.15, "mean_absolute_difference_as_percent_of_the_mean_size": 10.0, "mean_absolute_difference_in_changes_between_members_as_percent_of_their_mean_size": 6.3}, "LDA against r²SCAN+rVV10": {"on_each_member's_sign": {"agree": 2, "disagree": 0}, "on_each_pair's_order": {"agree": 1, "disagree": 0}, "mean_difference": 0.95, "mean_absolute_difference_as_percent_of_the_mean_size": 3.0, "mean_absolute_difference_in_changes_between_members_as_percent_of_their_mean_size": 6.3}}}, {"quantity": "the gap, in eV", "methods_and_checks": ["DFT in VASP at 0 K, in small ordered cells, from structures that the learned potential PET-MAD proposed. Each functional has its own relaxations, but for the hybrids and any G₀W₀, which are on the r²SCAN+rVV10 structures. Of the checks against measurements that bear on such cells, HSE06 passed 1 and missed none, as the members' records say."], "members": [{"member": "Gd", "r²SCAN+rVV10": 4.91, "PBEsol": 4.31, "LDA": 4.29, "HSE06": 6.1, "dielectric-dependent hybrid": 6.41}, {"member": "La", "r²SCAN+rVV10": 4.49, "PBEsol": 3.89, "LDA": 3.86, "HSE06": 5.84, "dielectric-dependent hybrid": 6.02}], "agreement": {"margin": 0.02, "all methods": {"on_each_member's_sign": {"agree": 2, "disagree": 0}, "on_each_pair's_order": {"agree": 1, "disagree": 0}}, "PBEsol against r²SCAN+rVV10": {"on_each_member's_sign": {"agree": 2, "disagree": 0}, "on_each_pair's_order": {"agree": 1, "disagree": 0}, "mean_difference": -0.6, "mean_absolute_difference_as_percent_of_the_mean_size": 12.8, "mean_absolute_difference_in_changes_between_members_as_percent_of_their_mean_size": 0.0}, "LDA against r²SCAN+rVV10": {"on_each_member's_sign": {"agree": 2, "disagree": 0}, "on_each_pair's_order": {"agree": 1, "disagree": 0}, "mean_difference": -0.625, "mean_absolute_difference_as_percent_of_the_mean_size": 13.3, "mean_absolute_difference_in_changes_between_members_as_percent_of_their_mean_size": 2.4}, "HSE06 against r²SCAN+rVV10": {"on_each_member's_sign": {"agree": 2, "disagree": 0}, "on_each_pair's_order": {"agree": 1, "disagree": 0}, "mean_difference": 1.27, "mean_absolute_difference_as_percent_of_the_mean_size": 27.0, "mean_absolute_difference_in_changes_between_members_as_percent_of_their_mean_size": 38.1}, "dielectric-dependent hybrid against r²SCAN+rVV10": {"on_each_member's_sign": {"agree": 2, "disagree": 0}, "on_each_pair's_order": {"agree": 1, "disagree": 0}, "mean_difference": 1.51, "mean_absolute_difference_as_percent_of_the_mean_size": 32.2, "mean_absolute_difference_in_changes_between_members_as_percent_of_their_mean_size": 7.1}}}]}